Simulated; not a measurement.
{"formula": "Nb2Co3Zn", "space_group": "P6_3/mmc", "property": "Bader charges", "method": {"name": "r²SCAN, with Bader's analysis of the density", "program": "our DFT code", "known_error": "In our tests on over 100 crystals, our DFT code's and VASP's mean charges of an element differed by 0.01 e in the median, and by about 0.3 e at most, in perchlorates, where our DFT code's match a calculation with all the electrons."}, "notes": ["A Bader charge is not an oxidation state: in a salt it's usually smaller, and in an alloy it also counts how the atoms share the space.", "Our own script averages the atoms' charges, and gives any maximum of the density on a bond between two like atoms of a non-metal or metalloid to those atoms.", "Electrons between the atoms, as in an electride, count as an atom's unless the density has a maximum there.", "The remaining notes are on the crystal's structure and ground state.", "r²SCAN puts the magnetic metals Cr, Fe and Co too low in energy beside many of their compounds, so one that has been made can seem unstable, most of all where that element is among its competing phases.", "r²SCAN can give a metal moments that are too large, or that the real one lacks, and can choose the wrong order."], "values": {"mean_charges_e": {"Nb": 0.82, "Co": -0.44, "Zn": -0.34}, "mean_basin_volumes_Å3": {"Nb": 15.1, "Co": 12.8, "Zn": 12.8}}, "structure": {"cell": {"a": 4.815, "c": 8.112}, "sites": [["Nb", "4f", "1/3", "2/3", 0.068], ["Co", "6h", 0.8283, 0.6566, 0.25], ["Zn", "2a", 0, 0, 0]], "relaxed_in": "r²SCAN", "starting_structure": "a calculated one from the Alexandria database"}, "ground_state": {"method": "r²SCAN", "program": "our DFT code", "energy_above_hull_meV_per_atom": 68, "magnetic_order": "ferromagnetic"}, "run_times": {"this_property": ["Our DFT code, r²SCAN single point with Bader charges (12 atoms, 600 k-points, spin-polarised): 29 s on 16 vCPUs (Intel Xeon)."]}}